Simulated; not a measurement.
{"formula": "PdInSn2", "space_group": "P2_1/m", "property": "orbital make-up of the electronic states", "method": {"name": "r²SCAN, with Löwdin's projections of the states", "program": "our DFT code", "known_error": "In our tests on 61 crystals, our DFT code and VASP agreed within 0.05 eV on a centre and 1 point on a share nine times in ten, but another choice of orbitals often changes a share by 10 to 60% of itself, and typically moves a centre by 0.1 eV, or by 0.3 for an early metal's d and 0.7 for a metal's p."}, "notes": ["Our DFT code projects the states on free atoms' orbitals, made orthogonal by Löwdin's method, and our own script averages over energy, so counts and shares are approximate.", "A shell's centre is the mean energy of the middle 80% of its filled states, over all its element's atoms, and its marks are the means around their 10% and 90% points. Its count includes its share of the bonds, so a formally empty shell has one too.", "Energies are from the Fermi level, and states are counted down to −12 eV, or −17 for In 5s, In 5p, Sn 5s and Sn 5p. A shell may have gaps between its marks, so its centre is a mean and needn't be a level. Weight in a distant band can pull a mark far out, and the centre too.", "Densities of states are of both spins, and are converged to about 5%, except beside narrow peaks and in dips. Those at the Fermi level are averaged over about 0.1 eV, so beside a steep edge they take in its tail.", "The rest of the states lies in shells that aren't named, such as most elements' outer s, or in no orbital, as between the atoms. Most metals' empty p shells aren't projected on, so their neighbours' counts and shares take in part of that weight.", "These states are calculated without spin–orbit coupling, which would split In 5p and Sn 5p.", "The remaining notes are on the crystal's structure and ground state.", "r²SCAN puts grey tin, the reference for Sn, about 0.1 eV per atom too far below white tin, the metal (against the real difference in Mehl et al., arXiv:2010.07168). So a metal's formation energy can be about 0.1 eV too high for each Sn atom, as our fit to measured intermetallics also finds, with a wide scatter. That changes its energy above the hull only where elemental Sn is a competing phase."], "values": {"filled_shells": {"Pd 4d": {"electrons_per_atom": 9.3, "centre_eV": -3.51, "lower_mark_eV": -5.0, "upper_mark_eV": -2.1}, "In 5s": {"electrons_per_atom": 1.4, "centre_eV": -4.75, "lower_mark_eV": -8.2, "upper_mark_eV": -0.9}, "In 5p": {"electrons_per_atom": 1.7, "centre_eV": -4.03, "lower_mark_eV": -9.4, "upper_mark_eV": -0.7}, "Sn 5s": {"electrons_per_atom": 1.5, "centre_eV": -7.01, "lower_mark_eV": -10.1, "upper_mark_eV": -1.5}, "Sn 5p": {"electrons_per_atom": 2.4, "centre_eV": -3.64, "lower_mark_eV": -7.9, "upper_mark_eV": -0.8}}, "states_at_the_fermi_level_per_eV_per_atom": 0.41, "mean_states_per_eV_per_atom_in_ranges_from_the_fermi_level": {"−1.5 to 0 eV": 0.42, "−0.3 to 0 eV": 0.36, "0 to 0.3 eV": 0.42, "0 to 1.5 eV": 0.42}, "shares_at_the_fermi_level_percent": {"Sn 5p": 36, "In 5p": 20, "Pd 4d": 15, "Sn 5s": 15, "In 5s": 9, "the rest": 6}, "states_at_the_fermi_level_per_eV_per_atom_of_its_element": {"Pd 4d": 0.24, "In 5s": 0.14, "In 5p": 0.33, "Sn 5s": 0.12, "Sn 5p": 0.29}}, "structure": {"cell": {"a": 4.252, "b": 8.649, "c": 5.221, "beta": 107.59}, "sites": [["Pd", "2e", 0.2682, 0.25, 0.4603], ["In", "2e", 0.9458, 0.25, 0.8785], ["Sn", "4f", 0.3281, 0.5477, 0.7128]], "relaxed_in": "r²SCAN", "starting_structure": "a calculated one from the Alexandria database"}, "ground_state": {"method": "r²SCAN", "program": "our DFT code", "energy_above_hull_meV_per_atom": 135, "magnetic_order": "none"}, "notes_on_the_results": {"notes": ["Within 1.5 eV of the Fermi level the density of states, per eV and atom and averaged over about 0.1 eV, is highest (0.48) at the lower end of that range. Within 1.5 eV of the Fermi level it is lowest (0.35) at −0.20 eV."]}, "run_times": {"this_property": ["Our DFT code, r²SCAN single point with density of states (8 atoms, 252 k-points, 1,664-point k-mesh for the density of states): 59 s on 16 vCPUs (Intel Xeon)."]}}